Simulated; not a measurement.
{"formula": "CsUS3", "space_group": "Pm-3m", "property": "relaxed structure and formation energy", "method": {"name": "r²SCAN+rVV10", "program": "dft", "known_error": "On compounds of Pa to Cm in our tests, with or without rVV10, it missed over 50 measured formation enthalpies by 0.07 to 0.08 eV per atom and 147 volumes by 2.2% on average. Its competing phases and elements may have used any of our builds. Put on one zero, their energies agreed within 0.13 meV per atom in nine of ten, but about one magnetic run in fifty ended in another state."}, "notes": ["A learned potential took the relaxation's first steps, and DFT finished it. No distortion of lower symmetry was looked for, except any that an order of spins or orbitals brings, so the crystal may be unstable against one.", "The hull is built from a list of measured and predicted phases of these elements, in the same method. Most of those were relaxed by a learned potential and then loosely by DFT, which in a few left the potential's cell as it was.", "In our tests the cohesive energies of Th to Cm missed by up to 1 eV per atom.", "The formation energy is relative to bcc Cs, α-U and orthorhombic S₈.", "A partly filled 5f shell has several states in r²SCAN, and a calculation can end in one that is up to 0.1 eV per atom above the lowest, with another gap and another ranking of the magnetic orders.", "The moments on uranium are the spins alone, without the orbital moment, which opposes the spin and is usually as large or larger. The real moments on uranium, and their order, may be quite different, or they may vanish.", "Uranium has no stable isotope, so this crystal is radioactive.", "Its gap is called direct or indirect in the zone of the magnetic cell, which is twice as large as the crystal's primitive cell and folds its bands. r²SCAN puts the filled 5f levels of uranium too high and the empty ones too low, so the real gap may be much wider than r²SCAN's.", "r²SCAN+rVV10 can choose the wrong magnetic order, or give one to a crystal that really has none."], "values": {"formation_energy_eV_per_atom": -1.671, "energy_above_hull_meV_per_atom": 0, "cohesive_energy_eV_per_atom": 4.87, "band_gap_eV": 0.98, "gap_is_direct": true, "least_direct_gap_eV": 0.98, "density_g_per_cm3": 5.45, "volume_Å3_per_atom": 28.45, "magnetic_order": "antiferromagnetic", "kind_of_order_is_decided_in_this_method": true, "net_moment_μB_per_formula_unit": 0.0, "dimensions_of_bonding": 3, "is_polar": false, "nearest_neighbours_Å": {"U–S": 2.61, "Cs–S": 3.69}, "neighbours": {"Cs": "12 S at 3.69 Å [CsS₁₂ cuboctahedron]", "U": "6 S at 2.61 Å [US₆ octahedron]", "S": "2 U at 2.61 Å (180° apart) and 4 Cs at 3.69 Å"}, "lowest_mixture_of_other_formulas": [{"formula": "Cs4U3S10", "space_group": "I4/mmm", "share_of_atoms": 0.68, "formation_energy_eV_per_atom": -1.594, "structure_is_from": "Alexandria"}, {"formula": "CsU2S5", "space_group": "Immm", "share_of_atoms": 0.32, "formation_energy_eV_per_atom": -1.702, "structure_is_from": "Alexandria"}], "energy_above_that_mixture_meV_per_atom": -43}, "structure": {"cell": {"a": 5.22}, "sites": [["Cs", "1a", 0, 0, 0], ["U", "1b", 0.5, 0.5, 0.5], ["S", "3c", 0, 0.5, 0.5]], "relaxed_in": "r²SCAN+rVV10", "before_relaxation": {"source": "a calculated one from the Alexandria database", "space_group": "Pm-3m", "cell": {"a": 5.25}, "sites": [["Cs", "1a", 0, 0, 0], ["U", "1b", 0.5, 0.5, 0.5], ["S", "3c", 0, 0.5, 0.5]]}}, "notes_on_the_results": {"notes": ["Through its 6 S, U shares corners with 6 U (U–S–U 180°). That count leaves out Cs.", "Another structure of this formula, one from Alexandria in space group P6_3/mmc, lies 66 meV per atom above the crystal.", "Its bands and formation energy have no values with spin–orbit coupling, since the further runs for that didn't find the crystal's gap again, even without the coupling. In r²SCAN+rVV10 their gaps are 0.70 eV with it and none without it, on their own k-mesh."]}, "run_times": {"relaxation_and_ground_state": ["The learned potential PET-OMat, first guess at the structure, which DFT may not use (5 atoms): 7 s on 4 vCPUs (AMD EPYC).", "r²SCAN+rVV10 single point, 10 runs (spin-polarised): from 14 s (5 atoms, 128 k-points, light settings) to 37 s (10 atoms, 5×5×5 k-mesh) on 4 vCPUs (Intel Xeon), summing to 4.6 min.", "r²SCAN+rVV10 single point (10 atoms, 216 k-points, spin-polarised, light settings): 16 s on 16 vCPUs (Intel Xeon).", "r²SCAN+rVV10 relaxation (5 atoms, 256 k-points, spin-polarised, 4 steps): 72 s on 4 vCPUs (Intel Xeon).", "r²SCAN+rVV10 relaxation, 2 runs (5 atoms, spin-polarised): 38 s (588 k-points, 4 steps) and 41 s (250 k-points, 6 steps) on 16 vCPUs (Intel Xeon).", "r²SCAN+rVV10 single point, 2 runs (light settings): 12 s (5 atoms, 500 k-points) and 20 s (10 atoms, 6×6×6 k-mesh, spin-polarised) on 4 vCPUs (Intel Xeon).", "r²SCAN+rVV10 single point (10 atoms, 250 k-points, spin-polarised, light settings): 12 s on 16 vCPUs (Intel Xeon).", "r²SCAN+rVV10 single point with band energies (10 atoms, 5×5×5 k-mesh, bands at 32 k-points, spin-polarised): 16 s on 16 vCPUs (Intel Xeon).", "r²SCAN+rVV10 single point with band energies, 2 runs (10 atoms, spin-polarised): 37 s (5×5×5 k-mesh, bands at 6 k-points) and 58 s (4×4×4 k-mesh, bands at 7 k-points) on 4 vCPUs (Intel Xeon).", "r²SCAN+rVV10+SOC single point with band energies, 2 runs (10 atoms, 4×4×4 k-mesh): 13 s (bands at 7 k-points) and 20 s (with a search for the band edges over many further k-points) on 16 vCPUs (Intel Xeon).", "Together these used 74 vCPU-minutes."]}}